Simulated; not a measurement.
{"formula": "PaBr4", "space_group": "I4_1/amd", "property": "orbital make-up of the electronic states", "method": {"name": "r²SCAN+rVV10, with Löwdin's projections of the states", "program": "our DFT code", "known_error": "In our tests on 61 crystals, our DFT code and VASP agreed within 0.05 eV on a centre and 1 point on a share nine times in ten, but another choice of orbitals often changes a share by 10 to 60% of itself, and typically moves a centre by 0.1 eV, or by 0.3 for an early metal's d and 0.7 for a metal's p."}, "notes": ["Our DFT code projects the states on free atoms' orbitals, made orthogonal by Löwdin's method, and our own script averages over energy, so counts and shares are approximate.", "A shell's centre is the mean energy of the middle 80% of its filled states, over all its element's atoms, and its marks are the means around their 10% and 90% points. Its count includes its share of the bonds, so a formally empty shell has one too.", "Energies are from the valence-band top, and states are counted down to −12 eV, or −17 for Pa 6d and Br 4p. A shell may have gaps between its marks, so its centre is a mean and needn't be a level. Weight in a distant band can pull a mark far out, and the centre too.", "In reality the 5f states of Pa are much changed by spin–orbit coupling and by correlation, which are left out, so their figures are only a rough guide.", "The shares of the highest filled and the lowest empty state are means over any states that are degenerate with them. Those within 0.3 eV can differ, since a flatter band nearby can outweigh that state.", "The rest of the states lies in shells that aren't named, such as most elements' outer s, or in no orbital, as between the atoms. Most metals' empty p shells aren't projected on, so their neighbours' counts and shares take in part of that weight.", "The d shell of Pa is wide enough to take in part of the neighbours' states, so its weight in the filled states can be too high.", "These states are calculated without spin–orbit coupling, which would split Br 4p.", "The remaining notes are on the crystal's structure and ground state.", "Few compounds of Pa have been made, so a missing competing phase is likelier than usual.", "A partly filled 5f shell has several states in r²SCAN, and a calculation can end in one that is up to 0.1 eV per atom above the lowest, with another gap and another ranking of the magnetic orders.", "r²SCAN puts the filled 5f levels of protactinium too high and the empty ones too low, so the real gap may be much wider than r²SCAN's, as it was by 1.5 to 2 eV in our tests of three dioxides.", "With spin–orbit coupling a gap in r²SCAN+rVV10 is usually too narrow, so it needn't be nearer the real one than the gap without.", "r²SCAN+rVV10 can choose the wrong magnetic order, or give one to a crystal that really has none."], "caution": "The crystal's structure or ground state is in some doubt; see the notes after the results.", "values": {"filled_shells": {"Pa 6d": {"electrons_per_atom": 2.2, "centre_eV": null, "lower_mark_eV": null, "upper_mark_eV": -2.8}, "Pa 5f": {"electrons_per_atom": 1.8, "centre_eV": -1.2, "lower_mark_eV": -3.6, "upper_mark_eV": 0.0}, "Br 4p": {"electrons_per_atom": 5.2, "centre_eV": -3.27, "lower_mark_eV": -4.8, "upper_mark_eV": -2.1}}, "shares_within_0.3_eV_of_the_valence_band_top_percent": {"Pa 5f": 95, "Br 4p": 4}, "shares_within_0.3_eV_of_the_conduction_band_bottom_percent": {"Pa 5f": 91, "Br 4p": 5, "Pa 6d": 2, "the rest": 1}, "shares_of_the_highest_filled_state_percent": {"Pa 5f": 95, "Br 4p": 4, "Pa 6d": 1}, "shares_of_the_lowest_empty_state_percent": {"Pa 5f": 96, "Br 4p": 2, "Pa 6d": 1, "the rest": 2}}, "structure": {"origin_choice": 2, "cell": {"a": 8.846, "c": 7.978}, "sites": [["Pa", "4a", 0, 0.75, 0.125], ["Br", "16h", 0, 0.0621, 0.2012]], "relaxed_in": "r²SCAN+rVV10", "starting_structure": "a measured one from the Crystallography Open Database"}, "ground_state": {"method": "r²SCAN+rVV10", "program": "our DFT code", "energy_above_hull_meV_per_atom": 0, "magnetic_order": "antiferromagnetic"}, "notes_on_the_results": {"notes": ["Part of Pa 6d lies far down, among the s bands, which pull its lower mark down to −15.4 eV, and can pull its centre too, which comes out at −5.61 eV, so neither is given as a value.", "The remaining notes are on the crystal's structure and ground state.", "The ground state's moments on protactinium are the spins alone, without the orbital moments that spin–orbit coupling brings. The real moments on protactinium, and their order, may be quite different, or they may vanish."]}, "run_times": {"this_property": ["Our DFT code, r²SCAN+rVV10 single point with density of states (10 atoms, 5×5×5 k-mesh, 10×10×10 k-mesh for the density of states, spin-polarised): 58 s on 16 vCPUs (AMD EPYC)."]}}